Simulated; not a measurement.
{"material": "amorphous Al₂Zr₂O₇ on GaN", "family": "amorphous insulators on GaN and silicon carbide", "design": {"channel": "GaN", "host": "Zr", "guest": "Al", "share": 0.5, "nitrogen": 0}, "what": "one cell of amorphous Al₂Zr₂O₇", "formula": "Al20Zr20O70", "method": "Quenched from the melt with the learned potential PET-MAD, which also gave the vibrations, and relaxed with its cell in r²SCAN (our DFT code). The gap with vibrations is from one snapshot, so its difference from the gap at rest is noisy. A gap is at Γ. It passes over one filled level for every 20 anions, and up to as many empty ones that are spread over fewer than ten atoms. The optical permittivity is from r²SCAN in VASP.", "check_against_measurements": {"summary": "Barriers for holes were compared with 18 photoemission values from three groups, mostly of simple oxides on GaN. A change of insulator within one group's values was 0.63 eV off, against 1.03 eV for predicting no change, but among the metal oxides alone it was hardly better than predicting no change. Barriers for electrons failed the same check (1.6 eV off, no better than no change), and oxynitrides, the interface's own dipole and the other properties are unchecked.", "properties": {"barrier for holes": {"bar": "missed, with an error in a change of 0.63 eV, where 0.5 was allowed and predicting no change gives 1.03", "least_change_taken_as_resolved": "0.65 eV"}}, "failed": {"barrier for electrons": "an error in a change of 1.63 eV, against a bar of 0.50 and 1.60 for predicting no change"}}, "known_limit": "Against 12 measured cases on GaN and SiC, ten of this method's conduction edges were within about 0.8 eV, as often high as low. MgO's was about 3 eV too low, and that of an oxide of Al and Ti 1.5 eV too high. So a change in the barrier for electrons between insulators was no better than predicting none.", "caveats": ["By our own rule, a cell is partly crystallised if its cations' strongest Bragg peak is over half a perfect crystal's. Glassy ones have 0.15 to 0.4 of it, and some lie between.", "The hybrid's gaps of these glasses can miss those of real films by about 2 eV either way. Silica's is 9.9 eV against a measured 8.9 (Afanas'ev and Stesmans, 2000), and MgO's barriers on GaN are 2.3 eV for holes and 0.1 for electrons, against a measured 1.2 and 2.8 (Supardan and colleagues, 2019)."], "quench_ps": 13.8, "partly_crystallised": false, "density_g_cm3": 4.071, "optical_permittivity_zz": 3.45, "gap_ev": {"r2scan": 4.325, "hse06": 5.421, "dielectric_dependent_pbe0": 6.572, "dielectric_dependent_pbe0_with_vibrations": 6.374}, "cations": {"Al": {"anions_around": 4.45, "median_bond_angstrom": 1.789}, "Zr": {"anions_around": 6.1, "median_bond_angstrom": 2.118}}, "largest_force_left_ev_angstrom": 0.03, "structure_from_learned_potential": {"lattice_angstrom": [[11.248, 0.0, 0.0], [0.0, 11.248, 0.0], [0.0, 0.0, 11.248]], "sites_fractional": [["Zr", 0.8775, 0.3225, 0.672], ["O", 0.2989, 0.0747, 0.1363], ["O", 0.3712, 0.2103, 0.3746], ["Zr", 0.521, 0.5383, 0.9493], ["Al", 0.2969, 0.5516, 0.8209], ["Zr", 0.1594, 0.2503, 0.6782], ["O", 0.7169, 0.5199, 0.2324], ["Al", 0.5233, 0.138, 0.0101], ["Al", 0.7936, 0.9052, 0.1784], ["O", 0.7767, 0.9606, 0.3348], ["Al", 0.7696, 0.6927, 0.9738], ["O", 0.0516, 0.5788, 0.4975], ["O", 0.524, 0.1932, 0.1568], ["Al", 0.7234, 0.3165, 0.8771], ["Al", 0.0767, 0.7977, 0.2443], ["Al", 0.9046, 0.368, 0.0045], ["O", 0.0306, 0.4521, 0.0293], ["O", 0.5879, 0.3275, 0.3741], ["Al", 0.9023, 0.6082, 0.5401], ["O", 0.8132, 0.2634, 0.2436], ["O", 0.3211, 0.1781, 0.7087], ["O", 0.4923, 0.7666, 0.3658], ["O", 0.9652, 0.2248, 0.0369], ["Zr", 0.0552, 0.633, 0.0281], ["O", 0.4327, 0.9875, 0.2913], ["O", 0.809, 0.1647, 0.8721], ["Al", 0.742, 0.5608, 0.7484], ["O", 0.9353, 0.4731, 0.3385], ["O", 0.239, 0.3031, 0.0637], ["O", 0.0614, 0.6433, 0.2033], ["O", 0.4252, 0.8228, 0.0691], ["O", 0.2081, 0.7667, 0.5451], ["O", 0.7932, 0.0478, 0.1022], ["O", 0.4908, 0.5459, 0.4299], ["Zr", 0.6282, 0.9716, 0.6456], ["Zr", 0.1201, 0.4177, 0.4402], ["O", 0.9696, 0.7202, 0.6379], ["O", 0.1574, 0.3374, 0.8273], ["O", 0.2623, 0.8724, 0.8129], ["O", 0.4297, 0.7047, 0.5836], ["Al", 0.929, 0.9827, 0.3702], ["O", 0.7952, 0.6539, 0.4349], ["O", 0.9782, 0.0668, 0.2535], ["O", 0.5864, 0.9946, 0.9919], ["Zr", 0.5932, 0.9232, 0.3592], ["Zr", 0.41, 0.805, 0.7327], ["O", 0.9497, 0.9894, 0.9268], ["O", 0.2744, 0.51, 0.3868], ["Zr", 0.1212, 0.9125, 0.9083], ["O", 0.8086, 0.9211, 0.7472], ["Al", 0.2576, 0.1629, 0.0103], ["O", 0.2526, 0.3347, 0.5399], ["O", 0.8777, 0.378, 0.8484], ["Al", 0.8978, 0.3212, 0.3598], ["O", 0.8104, 0.6829, 0.8229], ["O", 0.989, 0.1643, 0.7319], ["Zr", 0.6498, 0.236, 0.5377], ["O", 0.2442, 0.7788, 0.2954], ["O", 0.2125, 0.5518, 0.9562], ["O", 0.7704, 0.842, 0.0167], ["O", 0.0357, 0.3589, 0.5975], ["O", 0.4287, 0.9455, 0.6004], ["O", 0.5428, 0.1289, 0.6849], ["Al", 0.8932, 0.1528, 0.1618], ["O", 0.8486, 0.5062, 0.6457], ["O", 0.0216, 0.755, 0.8916], ["O", 0.1428, 0.0976, 0.9228], ["O", 0.3912, 0.1573, 0.9282], ["O", 0.6376, 0.6185, 0.6542], ["Al", 0.9825, 0.1421, 0.9011], ["Zr", 0.3899, 0.1099, 0.551], ["Zr", 0.7625, 0.0023, 0.9256], ["Zr", 0.3436, 0.6815, 0.4251], ["O", 0.6135, 0.6883, 0.9976], ["O", 0.6409, 0.8566, 0.195], ["Al", 0.4051, 0.1363, 0.2428], ["Zr", 0.4603, 0.2626, 0.7841], ["O", 0.7537, 0.3504, 0.0382], ["Al", 0.1183, 0.6581, 0.6144], ["O", 0.6655, 0.4825, 0.8632], ["Al", 0.9022, 0.0336, 0.669], ["O", 0.5202, 0.4477, 0.0958], ["O", 0.48, 0.3082, 0.584], ["O", 0.2057, 0.5779, 0.7046], ["Al", 0.919, 0.7955, 0.7684], ["Zr", 0.6087, 0.6659, 0.4953], ["O", 0.6503, 0.8475, 0.5172], ["Al", 0.169, 0.3984, 0.9725], ["O", 0.5751, 0.0787, 0.4697], ["O", 0.5653, 0.8741, 0.7811], ["O", 0.7647, 0.1033, 0.6205], ["O", 0.955, 0.014, 0.5226], ["O", 0.5897, 0.2416, 0.9116], ["O", 0.4102, 0.6575, 0.848], ["O", 0.6947, 0.3187, 0.7059], ["Zr", 0.1149, 0.9234, 0.5497], ["O", 0.0479, 0.2816, 0.3656], ["O", 0.4022, 0.4301, 0.8367], ["O", 0.2092, 0.0688, 0.546], ["Zr", 0.6465, 0.3626, 0.1944], ["Zr", 0.3177, 0.892, 0.1764], ["Al", 0.5796, 0.8395, 0.0503], ["O", 0.05, 0.8756, 0.3816], ["O", 0.8711, 0.6122, 0.0595], ["O", 0.0327, 0.9239, 0.7194], ["Zr", 0.4128, 0.3826, 0.4355], ["O", 0.8167, 0.3011, 0.4944], ["O", 0.1447, 0.8495, 0.0921], ["O", 0.9084, 0.8018, 0.2179], ["Zr", 0.8629, 0.6109, 0.2569]]}, "structure_after_r2scan": {"lattice_angstrom": [[11.42, 0.035, 0.163], [0.035, 11.319, 0.11], [0.163, 0.11, 10.998]], "sites_fractional": [["Zr", 0.878, 0.3183, 0.6704], ["O", 0.3011, 0.077, 0.1496], ["O", 0.378, 0.2061, 0.382], ["Zr", 0.5198, 0.543, 0.9507], ["Al", 0.2944, 0.5519, 0.8216], ["Zr", 0.1556, 0.238, 0.6573], ["O", 0.7188, 0.5214, 0.2397], ["Al", 0.5315, 0.1423, 0.0077], ["Al", 0.7913, 0.9024, 0.1786], ["O", 0.7771, 0.9532, 0.3384], ["Al", 0.7663, 0.6959, 0.9721], ["O", 0.069, 0.5876, 0.4881], ["O", 0.5274, 0.1895, 0.1597], ["Al", 0.7128, 0.3237, 0.8725], ["Al", 0.0821, 0.7904, 0.2426], ["Al", 0.8945, 0.3606, 0.0002], ["O", 0.0147, 0.4447, 0.0345], ["O", 0.5914, 0.3246, 0.375], ["Al", 0.9121, 0.5955, 0.5216], ["O", 0.8241, 0.2763, 0.2392], ["O", 0.315, 0.1907, 0.7133], ["O", 0.4968, 0.7641, 0.3669], ["O", 0.9618, 0.2214, 0.0282], ["Zr", 0.0444, 0.6233, 0.0254], ["O", 0.4307, 0.9821, 0.3001], ["O", 0.7801, 0.1748, 0.8617], ["Al", 0.7485, 0.558, 0.7449], ["O", 0.9208, 0.4873, 0.3761], ["O", 0.2352, 0.2996, 0.0562], ["O", 0.0556, 0.6374, 0.2049], ["O", 0.4322, 0.8423, 0.0622], ["O", 0.2118, 0.7735, 0.5482], ["O", 0.8041, 0.048, 0.1102], ["O", 0.496, 0.5434, 0.438], ["Zr", 0.6247, 0.9697, 0.6567], ["Zr", 0.1272, 0.4272, 0.4288], ["O", 0.9709, 0.7108, 0.6337], ["O", 0.1122, 0.2959, 0.8392], ["O", 0.2552, 0.8655, 0.8118], ["O", 0.4299, 0.702, 0.5888], ["Al", 0.9283, 0.9738, 0.3678], ["O", 0.7963, 0.6669, 0.436], ["O", 0.9807, 0.0755, 0.264], ["O", 0.6027, 0.0061, 0.9828], ["Zr", 0.5927, 0.9233, 0.3629], ["Zr", 0.4053, 0.8032, 0.7357], ["O", 0.9633, 0.011, 0.9165], ["O", 0.2865, 0.51, 0.3788], ["Zr", 0.1181, 0.9082, 0.9106], ["O", 0.812, 0.9175, 0.7542], ["Al", 0.2682, 0.1588, 0.016], ["O", 0.2512, 0.3364, 0.5311], ["O", 0.8675, 0.3847, 0.8435], ["Al", 0.9024, 0.3302, 0.36], ["O", 0.8124, 0.6785, 0.8201], ["O", 0.9853, 0.1572, 0.7223], ["Zr", 0.6519, 0.2325, 0.5398], ["O", 0.2494, 0.7691, 0.2929], ["O", 0.1921, 0.5353, 0.9455], ["O", 0.7701, 0.8443, 0.014], ["O", 0.0355, 0.3554, 0.5866], ["O", 0.4242, 0.9472, 0.6068], ["O", 0.5389, 0.1282, 0.6909], ["Al", 0.899, 0.1555, 0.1661], ["O", 0.851, 0.5017, 0.6357], ["O", 0.0143, 0.7542, 0.8962], ["O", 0.1634, 0.0836, 0.9332], ["O", 0.3988, 0.1502, 0.9301], ["O", 0.6385, 0.6155, 0.6588], ["Al", 0.0278, 0.1574, 0.8944], ["Zr", 0.3933, 0.1117, 0.5577], ["Zr", 0.7841, 0.0172, 0.9291], ["Zr", 0.3506, 0.6784, 0.4269], ["O", 0.612, 0.6925, 0.9959], ["O", 0.6381, 0.8648, 0.192], ["Al", 0.4106, 0.131, 0.2494], ["Zr", 0.4564, 0.2689, 0.7844], ["O", 0.7463, 0.3486, 0.0365], ["Al", 0.1207, 0.6613, 0.6136], ["O", 0.6626, 0.486, 0.8627], ["Al", 0.8987, 0.0299, 0.6685], ["O", 0.5207, 0.4562, 0.1054], ["O", 0.4786, 0.307, 0.586], ["O", 0.2093, 0.5757, 0.6994], ["Al", 0.9196, 0.7895, 0.7637], ["Zr", 0.6119, 0.6653, 0.4982], ["O", 0.6418, 0.8471, 0.5257], ["Al", 0.1479, 0.3837, 0.9692], ["O", 0.5742, 0.0776, 0.4722], ["O", 0.5572, 0.8649, 0.7886], ["O", 0.7603, 0.0952, 0.6217], ["O", 0.9539, 0.0054, 0.5212], ["O", 0.5756, 0.2651, 0.9162], ["O", 0.3998, 0.6571, 0.8606], ["O", 0.693, 0.3234, 0.6979], ["Zr", 0.1161, 0.9256, 0.5472], ["O", 0.0532, 0.3073, 0.3374], ["O", 0.3969, 0.4328, 0.8365], ["O", 0.2036, 0.0787, 0.5559], ["Zr", 0.6481, 0.3678, 0.1959], ["Zr", 0.3208, 0.8933, 0.1783], ["Al", 0.5863, 0.8508, 0.0388], ["O", 0.0551, 0.8734, 0.3769], ["O", 0.8647, 0.6153, 0.0614], ["O", 0.0332, 0.9145, 0.7163], ["Zr", 0.4179, 0.3828, 0.434], ["O", 0.8211, 0.2881, 0.4932], ["O", 0.1479, 0.849, 0.0945], ["O", 0.9088, 0.8023, 0.2173], ["Zr", 0.8582, 0.6171, 0.2605]]}, "run_times": ["r²SCAN and HSE06 on the channel's crystal in our DFT code (4 atoms): 11 s on 16 vCPUs (Intel Xeon).", "melt, quench and vibrations of the glass with PET-MAD, 6 runs (110 atoms): 1,083 to 4,447 s each on 4 vCPUs (AMD EPYC, Intel Xeon).", "r²SCAN relaxation of the glass in our DFT code, 6 runs (110 atoms): 102 to 348 s each on 16 vCPUs (AMD EPYC, Intel Xeon).", "levels of the glass in our DFT code, once with HSE06 and twice with dielectric-dependent PBE0, 6 runs (110 atoms): 188 to 1,112 s each on 16 vCPUs (AMD EPYC, Intel Xeon).", "melt and quench of the insulator on the channel with PET-MAD, 10 runs (287 atoms): 659 to 1,828 s each on 16 vCPUs (AMD EPYC, Intel Xeon).", "r²SCAN relaxation of the stack in our DFT code, 10 runs (377 atoms): 297 to 1,353 s each on 16 vCPUs (AMD EPYC, Intel Xeon)."]}